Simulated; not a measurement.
{"formula": "BaAu10Sn", "space_group": "Pmmm", "property": "Mössbauer parameters", "of": {"nucleus": "119Sn"}, "method": {"name": "r²SCAN", "program": "dft", "known_error": "In our tests its isomer shifts missed 27 measured ones by 0.12 mm/s on average, and its splittings were typically a quarter off, and too large for tin(II)."}, "notes": ["The parameters are for atoms at rest. Velocities are for the γ ray of 23.87 keV. The splitting has the sign of eQVzz, for the excited level's tabulated quadrupole moment Q of −132 mb (Stone, IAEA, INDC(NDS)-0833, 2021).", "The isomer shift is against CaSnO₃ or SnO₂, from the density at the nucleus by a straight line that is fitted to the measured shifts of 27 sites. How well it ranks similar crystals hasn't been tested.", "Spin–orbit coupling is left out, which can move the gradients at and beside Au and Sn. In our tests it moved some heavy elements' by next to nothing, and Bi's in Bi₂Se₃ by over half.", "Where the asymmetry is near 1, the signs and Vzz's axis say little."], "values": {"sites": {"Sn": {"isomer_shift_mm_per_s": 3.23, "quadrupole_splitting_mm_per_s": -0.91, "Vzz_1e21_V_per_m2": 9.96, "asymmetry": 0.81, "Vzz_axis": "along a"}}}, "structure": {"cell": {"a": 4.676, "b": 5.653, "c": 9.732}, "sites": [["Ba", "1a", 0, 0, 0], ["Au", "1d", 0.5, 0, 0.5], ["Au", "1f", 0.5, 0.5, 0], ["Au", "2q", 0, 0, 0.3443], ["Au", "2r", 0, 0.5, 0.1978], ["Au", "4v", 0.5, 0.2455, 0.2464], ["Sn", "1g", 0, 0.5, 0.5]], "relaxed_in": "r²SCAN", "starting_structure": "a calculated one from the Alexandria database"}, "ground_state": {"method": "r²SCAN", "program": "dft", "energy_above_hull_meV_per_atom": 58, "magnetic_order": "none"}, "notes_on_the_results": {"notes": ["At Sn, a coarser mesh of k-points changes the quadrupole splitting by 0.04 mm/s.", "By Löwdin's projections, Sn's valence shell holds 1.92 s and 2.50 p electrons, of which the p orbital along the axis of Vzz holds 0.76 electrons, and the two across it 0.87 each on average. These counts move charge from anions to cations, so they compare only between sites with like neighbours, and to about 0.03 electron. In our tests an imbalance of under 0.2 electron followed the gradient poorly. In a few test crystals an s electron was worth about +3.6 mm/s of shift, and a p electron −0.4."]}, "run_times": {"this_property": ["r²SCAN single point with electric field gradients, 2 runs (12 atoms): 22 s (360 k-points) and 41 s (770 k-points) on 16 vCPUs (Intel Xeon).", "r²SCAN single point (12 atoms, 360 k-points): 22 s on 16 vCPUs (Intel Xeon).", "Together these used 23 vCPU-minutes."]}}